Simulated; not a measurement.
{"formula": "Sm3Au3Sb4", "space_group": "I-43d", "property": "Bader charges", "method": {"name": "r²SCAN+rVV10, with Bader's analysis of the density", "program": "our DFT code", "known_error": "In our tests on ten compounds of lanthanides with 4f in the core, our DFT code's charge on the lanthanide was 0.03 to 0.08 e higher than VASP's, and no other element's differed by more."}, "notes": ["A Bader charge is not an oxidation state: in a salt it's usually smaller, and in an alloy it also counts how the atoms share the space.", "Our own script averages the atoms' charges, and gives any maximum of the density on a bond between two like atoms of a non-metal or metalloid to those atoms.", "The values leave out spin–orbit coupling.", "The remaining notes are on the crystal's structure and ground state.", "Sm is calculated as trivalent, with its 4f electrons held in the core, so their moment and levels are left out. Its PAW file is pslibrary's, regenerated with an added f projector that was set by agreement with VASP.", "Sm's empty 4f level may really lie below the conduction band, and narrow the gap.", "Without spin–orbit coupling, a narrow gap in r²SCAN+rVV10 of a compound of Sb, Te, Hg or Tl can be too wide as well as too narrow.", "The ground state's values with spin–orbit coupling are our DFT code's without it, plus the changes that VASP finds in r²SCAN, since our DFT code can't add it with our PAW files that hold 4f electrons in the core."], "values": {"mean_charges_e": {"Sm": 1.66, "Au": -1.11, "Sb": -0.42}, "mean_basin_volumes_Å3": {"Sm": 19.0, "Au": 24.5, "Sb": 28.9}}, "structure": {"cell": {"a": 9.947}, "sites": [["Sm", "12a", 0.375, 0, 0.25], ["Au", "12b", 0.875, 0, 0.25], ["Sb", "16c", 0.0866, 0.0866, 0.0866]], "relaxed_in": "r²SCAN+rVV10", "starting_structure": "a calculated one from the Materials Project"}, "ground_state": {"method": "r²SCAN+rVV10", "program": "our DFT code", "energy_above_hull_meV_per_atom": 0, "magnetic_order_without_4f_moments": "none"}, "run_times": {"this_property": ["Our DFT code, r²SCAN+rVV10 single point with Bader charges (20 atoms, 5×5×5 k-mesh): 74 s on 4 vCPUs (AMD EPYC)."]}}